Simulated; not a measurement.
{"formula": "CsRbAgBi", "space_group": "P2_1/m", "property": "relaxed structure and formation energy", "method": {"name": "r²SCAN+rVV10", "program": "our DFT code"}, "notes": ["The values with spin–orbit coupling rest on a further run, with no atom moved. All the others leave it out. In our tests on six compounds, our DFT code and VASP differed by 0.01 eV per atom on average in the coupling's effect on the formation energy.", "The hull is built from a list of measured and predicted phases of these elements, in the same method. Most of those were relaxed by a learned potential and then loosely by DFT, which in a few left the potential's cell as it was.", "In our tests the cohesive energies of 22 transition metals missed by 0.4 eV per atom on average, and a compound carries its elements' errors in proportion.", "Without spin–orbit coupling, which lowers free atoms of Tl, Pb, Bi and Po, the cohesive energy is too high.", "The formation energy is relative to bcc Cs, bcc Rb, fcc Ag and rhombohedral Bi.", "Our list of phases has no other structure of this formula, so none was compared.", "The gap in r²SCAN+rVV10 is typically 20 to 30% too narrow, by our tests.", "With spin–orbit coupling a gap in r²SCAN+rVV10 is usually too narrow, so it needn't be nearer the real one than the gap without."], "values": {"formation_energy_eV_per_atom": -0.411, "energy_above_hull_meV_per_atom": 0, "cohesive_energy_eV_per_atom": 2.24, "band_gap_eV": 1.24, "gap_is_direct": true, "least_direct_gap_eV": 1.24, "density_g_per_cm3": 5.5, "volume_Å3_per_atom": 40.37, "magnetic_order": "none", "formation_energy_with_spin_orbit_eV_per_atom": -0.399, "band_gap_with_spin_orbit_eV": 1.01, "least_direct_gap_with_spin_orbit_eV": 1.17, "dimensions_of_bonding": 3, "is_polar": false, "nearest_neighbours_Å": {"Ag–Bi": 2.77, "Rb–Bi": 3.76, "Cs–Rb": 3.87}, "neighbours": {"Cs": "4 Rb (1 at 3.87 and 3 at 4.29 Å), 4 Ag (2 at 3.88 and 2 at 3.97 Å), 4 Bi (1 at 4.00, 1 at 4.08 and 2 at 4.12 Å) and 2 Cs at 4.11 Å", "Rb": "4 Bi (3 at 3.76 and 1 at 3.78 Å), 4 Cs (1 at 3.87 and 3 at 4.29 Å), 2 Ag at 3.92 Å and 2 Rb at 4.21 Å", "Ag": "2 Bi at 2.77 Å (180° apart), 2 Ag at 3.33 Å, 4 Cs (2 at 3.88 and 2 at 3.97 Å) and 2 Rb at 3.92 Å", "Bi": "2 Ag at 2.77 Å (74° apart), 4 Rb (3 at 3.76 and 1 at 3.78 Å) and 4 Cs (1 at 4.00, 1 at 4.08 and 2 at 4.12 Å)"}, "lowest_mixture_of_other_formulas": [{"formula": "Cs2AgBi", "space_group": "Cmcm", "share_of_atoms": 0.5, "formation_energy_eV_per_atom": -0.427, "structure_is_by_analogy": true}, {"formula": "Rb2AgBi", "space_group": "Cmcm", "share_of_atoms": 0.5, "formation_energy_eV_per_atom": -0.386, "structure_is_by_analogy": true}], "energy_above_that_mixture_meV_per_atom": -4}, "structure": {"cell": {"a": 6.688, "b": 6.657, "c": 7.573, "beta": 106.71}, "sites": [["Cs", "2e", 0.4543, 0.25, 0.8337], ["Rb", "2e", 0.8114, 0.25, 0.5118], ["Ag", "2a", 0, 0, 0], ["Bi", "2e", 0.2353, 0.25, 0.2729]], "relaxed_in": "r²SCAN+rVV10", "before_relaxation": {"source": "a calculated one from the Open Quantum Materials Database", "space_group": "P2_1/m", "cell": {"a": 7.044, "b": 6.746, "c": 7.321, "beta": 106.08}, "sites": [["Cs", "2e", 0.4746, 0.25, 0.8292], ["Rb", "2e", 0.8223, 0.25, 0.4869], ["Ag", "2a", 0, 0, 0], ["Bi", "2e", 0.251, 0.25, 0.2716]]}}, "notes_on_the_results": {"notes": ["DFT reaches this structure both by itself and after a learned potential has taken the relaxation's first steps. No distortion of lower symmetry was looked for, except any that an order of spins or orbitals brings, so the crystal may be unstable against one.", "No moments survive from a start with parallel spins.", "The band gap is direct, at Γ."], "on_the_method": {"known_error": "On compounds with a large volume per atom in our tests, it missed measured formation enthalpies by 0.06 eV per atom and volumes by 1.7% on average. Its competing phases and elements may have used any of our builds. Put on one zero, their energies agreed within 0.13 meV per atom in nine of ten, but about one magnetic run in fifty ended in another state."}}, "run_times": {"relaxation_and_ground_state": ["The learned potential PET-MAD, first guess at the structure, which DFT may not use (8 atoms): 13 s on 4 vCPUs (AMD EPYC).", "Our DFT code, r²SCAN+rVV10 single point, 3 runs (8 atoms): from 9 s (3×3×3 k-mesh) to 16 s (30 k-points, spin-polarised) on 4 vCPUs (Intel Xeon), summing to 41 s.", "Our DFT code, r²SCAN+rVV10 relaxation, 2 runs (8 atoms): 13 s (3×3×3 k-mesh, 4 steps) and 21 s (30 k-points, 7 steps) on 4 vCPUs (Intel Xeon).", "Our DFT code, r²SCAN+rVV10 relaxation (8 atoms, 120 k-points, 2 steps): 8 s on 16 vCPUs (Intel Xeon).", "Our DFT code, r²SCAN+rVV10 single point with band energies (8 atoms, 30 k-points, bands at 75 k-points): 8 s on 16 vCPUs (Intel Xeon).", "Our DFT code, r²SCAN+rVV10 single point with band energies (8 atoms, 30 k-points, bands at 5 k-points): 8 s on 4 vCPUs (Intel Xeon).", "Our DFT code, r²SCAN+rVV10+SOC single point with band energies, 2 runs (8 atoms, 3×3×3 k-mesh): 14 s (bands at 14 k-points) and 23 s (with a search for the band edges over many further k-points) on 16 vCPUs (Intel Xeon).", "Together these used 21 vCPU-minutes."]}}